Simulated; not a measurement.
{"formula": "Ca2MgPd4As3", "space_group": "P-4m2", "property": "electric field gradients and quadrupole couplings", "method": {"name": "r²SCAN", "program": "dft", "known_error": "In our tests on 74 crystals, 83 quadrupole couplings of various elements lay typically 10% from the measured ones, and within 25% four times in five, though small ones can be far off."}, "notes": ["The gradients are for atoms at rest. Vzz is the tensor's principal value of largest size. A coupling is the size of eQVzz/h, for the isotope's tabulated quadrupole moment Q (Stone, IAEA, INDC(NDS)-0833, 2021). A site's number counts its element's sites in the structure's order."], "caution": "Some of these results are doubtful; see the notes after them.", "structure": {"cell": {"a": 4.151, "c": 11.017}, "sites": [["Ca", "2g", 0, 0.5, 0.2664], ["Mg", "1a", 0, 0, 0], ["Pd", "1c", 0.5, 0.5, 0.5], ["Pd", "1d", 0, 0, 0.5], ["Pd", "2g", 0, 0.5, 0.8548], ["As", "1b", 0.5, 0.5, 0], ["As", "2g", 0, 0.5, 0.6348]], "relaxed_in": "r²SCAN", "starting_structure": "a calculated one from the Alexandria database"}, "values": {"sites": {"Ca": {"Vzz_1e21_V_per_m2": 1.05, "asymmetry": 0.84, "isotope": "43Ca", "quadrupole_coupling_size_MHz": 1.04, "highest_NQR_line_MHz": 0.206}, "Mg": {"Vzz_1e21_V_per_m2": -0.02}, "Pd1": {"Vzz_1e21_V_per_m2": null}, "Pd2": {"Vzz_1e21_V_per_m2": null}, "Pd3": {"Vzz_1e21_V_per_m2": null}, "As1": {"Vzz_1e21_V_per_m2": 4.36, "asymmetry": 0.0, "Vzz_axis": "along c", "isotope": "75As", "quadrupole_coupling_size_MHz": 32.8, "highest_NQR_line_MHz": 16.4}, "As2": {"Vzz_1e21_V_per_m2": -0.74, "asymmetry": 0.11, "Vzz_axis": "along c (towards a neighbouring Pd)", "isotope": "75As", "quadrupole_coupling_size_MHz": 5.57, "highest_NQR_line_MHz": 2.79}}}, "ground_state": {"method": "r²SCAN", "program": "dft", "energy_above_hull_meV_per_atom": 64, "magnetic_order": "none"}, "notes_on_the_results": {"notes": ["In 10²¹ V/m², Vzz comes out as +2.32 (asymmetry 0.00) at Pd1, +2.45 (asymmetry 0.00) at Pd2 and +12.5 (asymmetry 0.07) at Pd3. That isn't given as a value, since it's what is left of large parts that cancel, on which our codes have disagreed.", "At As2, a coarser mesh of k-points changes the gradient by 11%.", "By Löwdin's projections, As1's p orbital along the axis of Vzz holds 1.30 electrons, and the two across it 1.41 each on average; As2's p orbital along the axis of Vzz holds 1.25 electrons, and the two across it 1.28 each on average. These counts move charge from anions to cations, so they compare only between sites with like neighbours, and to about 0.03 electron. In our tests an imbalance of under 0.2 electron followed the gradient poorly.", "At Ca and Mg, a coarser mesh of k-points may change the gradient by up to a quarter, or by 0.04 × 10²¹ V/m² where it is small.", "At Mg the asymmetry comes out as 0.00, and 25Mg's coupling and highest NQR line as 0.093 and 0.028 MHz. Only Vzz is given as a value, and it shows only that the gradient is near zero, since in a metal so small a one may be mostly the k-mesh's noise.", "Where the asymmetry is near 1, Vzz's sign and axis say little."]}, "run_times": {"this_property": ["r²SCAN single point with electric field gradients (10 atoms, 1,960 k-points): 29 s on 16 vCPUs (AMD EPYC).", "r²SCAN single point with electric field gradients (10 atoms, 968 k-points): 55 s on 4 vCPUs (AMD EPYC).", "r²SCAN single point (10 atoms, 432 k-points): 41 s on 4 vCPUs (AMD EPYC).", "Together these used 14 vCPU-minutes."]}}